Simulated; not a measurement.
{"formula": "Na2Mn2PdO6", "space_group": "C2/m", "property": "electric field gradients and quadrupole couplings", "method": {"name": "r²SCAN+U (U = 1.7 eV on Mn)", "program": "dft", "known_error": "In our tests on 74 crystals, none a known magnet or with a U, 83 quadrupole couplings lay typically 10% from the measured ones, but small ones can be far off, and in four salts with nearly degenerate d orbitals Fe's Mössbauer splittings were mostly 1.6 to 3 times too large."}, "notes": ["The gradients are for atoms at rest. Vzz is the tensor's principal value of largest size. A coupling is the size of eQVzz/h, for the isotope's tabulated quadrupole moment Q (Stone, IAEA, INDC(NDS)-0833, 2021). A site's number counts its element's sites in the structure's order.", "The gradients are those of the magnetic state, whose order, uneven filling of the orbitals or slight distortion can give a site a gradient or an asymmetry that the structure's symmetry forbids. Where it makes a site's atoms differ, the largest is given. An NQR line leaves out the hyperfine field of that order, which would split it.", "The remaining notes are on the crystal's structure and ground state.", "In our tests on oxides, the gap in r²SCAN with a U missed measured ones by 0.5 eV on average, and was about as often too wide as too narrow.", "r²SCAN+U can choose the wrong magnetic order, or give one to a crystal that really has none."], "caution": "The crystal's structure or ground state is in some doubt; see the notes after the results.", "structure": {"cell": {"a": 5.468, "b": 8.744, "c": 5.778, "beta": 110.06}, "sites": [["Na", "4g", 0, 0.1718, 0], ["Mn", "4h", 0, 0.334, 0.5], ["Pd", "2c", 0, 0, 0.5], ["O", "4i", 0.2644, 0, 0.3243], ["O", "8j", 0.2057, 0.1752, 0.7006]], "relaxed_in": "r²SCAN+U (U = 1.7 eV on Mn)", "starting_structure": "a calculated one from the Alexandria database"}, "values": {"sites": {"Na": {"Vzz_1e21_V_per_m2": -1.16, "asymmetry": 0.63, "Vzz_axis": "along c", "isotope": "23Na", "quadrupole_coupling_size_MHz": 2.91, "highest_NQR_line_MHz": 1.55}, "Mn": {"Vzz_1e21_V_per_m2": 2.16, "asymmetry": 0.27, "isotope": "55Mn", "quadrupole_coupling_size_MHz": 17.2, "highest_NQR_line_MHz": 5.1}, "Pd": {"Vzz_1e21_V_per_m2": null}, "O1": {"Vzz_1e21_V_per_m2": 7.97, "asymmetry": 0.32, "isotope": "17O", "quadrupole_coupling_size_MHz": 4.94, "highest_NQR_line_MHz": 1.45}, "O2": {"Vzz_1e21_V_per_m2": 8.99, "asymmetry": 0.65, "isotope": "17O", "quadrupole_coupling_size_MHz": 5.56, "highest_NQR_line_MHz": 1.56}}}, "ground_state": {"method": "r²SCAN+U", "program": "dft", "energy_above_hull_meV_per_atom": 64, "magnetic_order": "antiferromagnetic"}, "notes_on_the_results": {"notes": ["In 10²¹ V/m², Vzz comes out as +3.22 (asymmetry 0.68) at Pd. That isn't given as a value, since it's what is left of large parts that cancel, on which our codes have disagreed.", "The remaining notes are on the crystal's structure and ground state.", "The electrons with a U may settle in several states, and this is the lowest that a search found in this cell."]}, "run_times": {"this_property": ["r²SCAN+U single point with electric field gradients (11 atoms, 294 k-points, spin-polarised): 14 s on 16 vCPUs (AMD EPYC)."]}}